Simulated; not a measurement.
{"formula": "CrO2", "space_group": "Pnma", "property": "optical response and colour of a metal", "method": {"name": "r²SCAN+U (U = 1 eV on Cr)", "program": "dft", "known_error": "In our tests on 21 metals, its reflectance near 633 nm missed the measured one by 4 percentage points in the median, but by 19 to 28 in copper, TiN and AuAl₂, and in an earlier test by 38 in VN."}, "notes": ["The spectrum is that of independent particles, without local fields or spin–orbit coupling. The free electrons' damping isn't calculated, but taken as 0.1 eV. The transitions between bands are smeared by 0.1 eV, and their lifetimes, which would smooth peaks and dips, are left out.", "A reflectance is a flat surface's at normal incidence, and the colour is that of its mirror reflection in daylight. They and ε are means over polarisations. The film is free-standing and has that mean ε, and the sunlight is AM1.5G. The sphere is far smaller than the wavelength, and a value for a range is a mean over photon energy. The dip is the lowest clear local minimum from 390 to 750 nm, and its place is only rough.", "These are the figures of the magnetic order that is given, and can change much with that order. The plasma energy and colour can be far off if the moments are false.", "The remaining notes are on the crystal's structure and ground state.", "r²SCAN+U can choose the wrong magnetic order, or give one to a crystal that really has none."], "caution": "Some of these results are doubtful; see the notes after them.", "values": {"unscreened_plasma_energy_of_free_electrons_eV": null, "polarisation_of_plasmon_and_onset": "none, as they are those of the mean ε", "lowest_plasmon_eV": null, "interband_onset_eV": null, "reflectance_percent": {"450 nm": 13, "550 nm": 9, "633 nm": 21, "650 nm": 22}, "permittivity_at_633_nm": {"ε1": 0.82, "ε2": 3.1}, "dip_in_reflectance": {"wavelength_nm": 550, "reflectance_percent": 9}, "interband_ε2": {"0.5 eV": 21, "0.75 eV": 20, "1 eV": 15, "1.25 eV": 10, "1.5 eV": 6.6, "2 eV": 2.8, "3 eV": 0.91, "5 eV": 7.9}, "colour_CIELAB": {"L*": 40, "a*": 18, "b*": -5, "C*": 18}, "sunlight_absorbed_by_an_opaque_piece_percent": 70, "daylight_through_a_10_nm_film_percent": 82, "width_of_hyperbolic_range_eV": 0.0, "absorption_of_a_small_sphere_in_water_um2_per_um3": {"400 to 700 nm": 11, "700 to 1350 nm": 15}, "mean_interband_ε2_from_800_to_2500_nm": 14}, "structure": {"cell": {"a": 9.192, "b": 2.928, "c": 4.641}, "sites": [["Cr", "4c", 0.1384, 0.25, -0.0121], ["O", "4c", 0.2786, 0.25, 0.6996], ["O", "4c", 0.4612, 0.25, 0.3043]], "relaxed_in": "r²SCAN+U (U = 1 eV on Cr)", "starting_structure": "a calculated one from the Materials Project"}, "ground_state": {"method": "r²SCAN+U", "program": "dft", "energy_above_hull_meV_per_atom": 76, "magnetic_order": "ferromagnetic"}, "notes_on_the_results": {"notes": ["In this method it is a semimetal, whose few free carriers depend on how the Fermi level is smeared. Their plasma energy comes out about 1.0 eV (1.1 along a, 0.9 along b and 0.9 along c), which is too rough to count as a value, and the plasmon gets none either.", "Up to 8 eV, the mean ε₂ of the transitions between bands has a local peak of 8.2 at 4.9 eV. It is already over 1 at 0.3 eV, the lowest energy that is looked at, so no onset is given. But it falls under 1 higher up. Counting only energies below 5 eV, it stays there longest from 2.69 eV, and that stretch ends at 3.03 eV.", "At 633 nm, by axis, ε is 1.4 + 2.4i along a, 1.5 + 3.8i along b and −0.36 + 3.2i along c. Depending on the polarisation, it reflects 14% along a, 21% along b and 28% along c, a contrast of 14 points.", "Between 0.5 and 5 eV, a small sphere of it in water absorbs with its most prominent peak at 1.72 eV, where its cross-section for each volume is 26 μm² per μm³ and ε is −0.95 + 3.2i for the polarisation that absorbs most. By 5 eV that cross-section has risen further, to 35. The sphere's plasmon needs ε₁ near −3.5 and a small ε₂.", "From 6.62 eV to 7.87 eV, ε₁ is negative for one polarisation and positive for another, and that is the widest of several such stretches. But to count as hyperbolic it has to be larger in size than ε₂ in both, and no such range is 0.05 eV wide. Within that stretch it comes nearest at 7.50 eV, where ε is −1.4 + 5.9i along a, 0.61 + 6.9i along b and 1.0 + 4.5i along c.", "The remaining notes are on the crystal's structure and ground state.", "The crystal lies 76 meV per atom above another structure of this formula, one from the Materials Project in space group P4_2/mnm.", "The crystal comes out as a metal with its U, which suits insulators: a U favours moments, and an order of charges or orbitals that would open a gap can be missed."]}, "run_times": {"this_property": ["r²SCAN+U single point with independent-particle optics (12 atoms, 704 k-points, 63 empty bands, spin-polarised): 23 min on 16 vCPUs (AMD EPYC)."]}}